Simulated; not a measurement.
{"formula": "RbCrF4", "space_group": "C2/c", "property": "magnetic ordering temperature, exchange couplings and magnons", "method": {"name": "r²SCAN+U (U = 1 eV on Cr) fit to collinear orders' energies, with a classical Monte Carlo", "program": "The DFT code and UppASD 6.0.2", "known_error": "On oxides and fluorides with a U it was mostly too low, and came within a quarter of the measured ordering temperature for 7 of 9 in our first test but only 1 of 11 in a second, where it gave 0.1 to 2 times the measured one, and it was far too high for a ferromagnetic iodide."}, "notes": ["These values belong to the calculated collinear order, which may well not be the real one, and another order would have others.", "The couplings are from the energies of collinear orders, with the relaxed crystal held. 16 runs were made, in cells of up to 24 atoms. The k-meshes have 27 to 60 points.", "The magnons are from linear spin-wave theory without anisotropy.", "The Curie–Weiss temperature is much rougher than an ordering temperature, and can have the wrong sign where couplings compete.", "A coupling's neighbours are the number of such pairs that an atom of its first site has, on average.", "With the same couplings, quantum spins S would have mean-field and Curie–Weiss temperatures (S + 1)/S times as large as these classical ones.", "With a U the couplings and magnons may still be too strong. Classical spins order too low, which can hide that in the temperature.", "The remaining notes are on the crystal's structure and ground state.", "In our tests on five chlorides and bromides, the gap in r²SCAN with a U was up to 1.5 eV too narrow. We have tested no fluoride, whose gap may be several eV too narrow.", "r²SCAN+U can choose the wrong magnetic order, or give one to a crystal that really has none."], "caution": "Some of these results are doubtful; see the notes after them.", "structure": {"cell": {"a": 13.809, "b": 5.251, "c": 5.249, "beta": 111.23}, "sites": [["Rb", "4e", 0, 0.2388, 0.25], ["Cr", "4c", 0.25, 0.25, 0], ["F", "8f", 0.105, 0.2881, 0.849], ["F", "8f", 0.2331, 0.0659, 0.2995]], "relaxed_in": "r²SCAN+U (U = 1 eV on Cr)", "starting_structure": "a calculated one from the Alexandria database"}, "values": {"neel_temperature_K": 16, "mean_field_temperature_K": 28, "curie_weiss_temperature_K": -25, "model_keeps_the_order": true, "magnon_bandwidth_meV": 5.0, "fastest_magnon_speed_km_per_s": 2.0, "slowest_magnon_speed_km_per_s": 0.51, "mean_spins_with_what_they_induce_μB": {"Cr": 3.0}, "chief_couplings": [{"pair": "Cr–Cr", "distance_Å": 3.71, "neighbours": 4, "spins": "opposed", "J_meV": -1.67}, {"pair": "Cr–Cr", "distance_Å": 5.25, "neighbours": 4, "spins": "parallel", "J_meV": 0.03}, {"pair": "Cr–Cr", "distance_Å": 6.44, "neighbours": 2, "spins": "opposed", "J_meV": -0.05}, {"pair": "Cr–Cr", "distance_Å": 7.42, "neighbours": 2, "spins": "parallel", "J_meV": 0.16}]}, "ground_state": {"method": "r²SCAN+U", "program": "dft", "energy_above_hull_meV_per_atom": 1, "magnetic_order": "antiferromagnetic"}, "notes_on_the_results": {"notes": ["They are fitted to E = −Σ J e·e over pairs of unit vectors, so a positive J favours parallel spins. There are 7 couplings, out to 7.4 Å, which take in those of longer bonds. Of the couplings, 2 are too small to tell from none, and taken as none. The fit has no separate term for one bond within that reach, at 7.42 Å, so its coupling is either missing or taken in by others. The fit misses the energies by 0.00 meV per spin, where those energies span 6.8 meV per spin.", "All of one atom's couplings add up to: Cr +7.23 meV. In such a sum each counts as positive where it favours this order. In the model, parallel spins lie 6.8 meV per spin above this order, with the structure held.", "In the model this order is stable against every small turn, so no spiral, canting or other order lies lower.", "In one direction its order has next to no stiffness, since its layers or chains are hardly coupled or since couplings cancel, and a lone layer or chain of such spins never quite orders. So the Monte Carlo's figure is only an estimate: the temperature at which the order spreads across the finite sample that was simulated, or across one of its layers. Whether and where the real crystal orders would depend on its anisotropy and on quantum fluctuations, which are left out."]}, "run_times": {"this_property": ["r²SCAN+U single point, 2 runs (12 atoms, 60 k-points, spin-polarised): 13 to 16 s each on 4 vCPUs (Intel Xeon).", "r²SCAN+U single point, 14 runs (24 atoms, spin-polarised): from 6 s to 27 s (both of those: 30 k-points) on 16 vCPUs, summing to 3.3 min.", "UppASD, classical Heisenberg Monte Carlo temperature scan with the model's ground state and spin waves (2 spins and 12 couplings per cell, supercells of some thousands of spins): 35 s on 16 vCPUs (AMD EPYC).", "Together these used 65 vCPU-minutes."]}}